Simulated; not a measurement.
{"formula": "Ag3FeO4", "space_group": "I-42m", "property": "magnetocrystalline anisotropy and orbital moments", "method": {"name": "r²SCAN with spin–orbit coupling, by second variation with a local stand-in for r²SCAN's exchange–correlation kernel in the spins' response", "program": "dft", "known_error": "On 20 ferromagnetic metals in our tests, given their measured structures and orders, it had the measured easy direction for 15 and the anisotropy constant within a factor of two for 10, but another order can reverse its sign."}, "notes": ["The finest k-mesh has 3,456 points, with 75 empty bands and a smearing of 0.1 eV.", "An element's sites are numbered as they come in the structure.", "The remaining notes are on the crystal's structure and ground state.", "r²SCAN+U can choose the wrong magnetic order, or give one to a crystal that really has none."], "caution": "The crystal's structure or ground state is in some doubt; see the notes after the results.", "values": {"anisotropy_constant_MJ_per_m3": null}, "structure": {"cell": {"a": 4.959, "c": 9.555}, "sites": [["Ag", "2a", 0, 0, 0], ["Ag", "4d", 0, 0.5, 0.25], ["Fe", "2b", 0, 0, 0.5], ["O", "8i", 0.2171, 0.2171, 0.3943]], "relaxed_in": "r²SCAN+U (U = 2.5 eV on Fe)", "starting_structure": "a calculated one from the Alexandria database"}, "ground_state": {"method": "r²SCAN+U", "program": "dft", "energy_above_hull_meV_per_atom": 211, "magnetic_order": "ferromagnetic"}, "notes_on_the_results": {"notes": ["None of the figures below is given as a value, since it is an oxide or a halide that comes out as a metal, which is often false and then spoils the anisotropy.", "Spin–orbit coupling is added to the collinear state by second variation. In r²SCAN the spin moments within atomic spheres are Ag1 −0.15, Ag2 −0.12, Fe 3.01 μB. This calculation leaves out the U, so its moments and gap differ from the ground state's. The net spin moment gives μ₀M = 0.30 T.", "The spins come out lying in the plane at right angles to c. Along c they cost 0.164 meV per magnetic atom more, so K = −0.223 MJ/m³, to within about 0.080 from the k-points and their smearing.", "Orbital moments within atomic spheres, in second variation, with the spins along c and then along a, and positive where parallel to the atom's spin: Ag1 0.061 and 0.030; Ag2 0.029 and 0.035; Fe −0.008 and −0.002; O −0.008 and −0.007 μB.", "The remaining notes are on the crystal's structure and ground state.", "The Fe ions lie on a symmetry axis and, by a rough count from the net moment, may have their d level partly filled. Uniform strains that split it led to no clearly lower state, but no run started from a Jahn–Teller distortion that alternates from ion to ion. So r²SCAN+U could have missed a gap that needs such a distortion, or an order of the orbitals or charges.", "The crystal comes out as a metal with its U, which suits insulators: a U favours moments, and an order of charges or orbitals that would open a gap can be missed."]}, "run_times": {"this_property": ["r²SCAN single point with force-theorem magnetic anisotropy (8 atoms, 432 k-points, spin-polarised): 1.7 min on 4 vCPUs (AMD EPYC).", "r²SCAN single point with force-theorem magnetic anisotropy (8 atoms, 432 k-points, 3,456-point k-mesh for the non-self-consistent bands, spin-polarised): 86 s on 16 vCPUs (AMD EPYC).", "pymatgen, Ewald sums of magnetic dipoles: 1 s on 4 vCPUs (Intel Xeon).", "Together these used 30 vCPU-minutes."]}}